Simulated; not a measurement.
{"reaction": "BiH2(NMe2) → BiH2 + NMe2", "what": "Loss of NMe2 from (dimethylamido)dihydridobismuth as a radical, in the gas", "ligands": {"NMe2": "dimethylamido"}, "about": "Each species is calculated as one uncharged molecule in vacuum, in its lowest form found, whatever its form in a real solid, liquid or vapour. Molecules are chosen to fill series, and some have never been made.", "series": ["Loss of NMe2 from MH2(NMe2) as a radical, in the gas", "Loss of X from BiH2X as a radical, in the gas", "Loss of NMe2 from Bi(NMe2)Z2 as a radical, in the gas"], "method": {"program": "The DFT code, in Gaussian basis sets, with all electrons and scalar relativity (X2C).", "structures": "Shapes, conformers and spins were searched with the learned potential OrbMol-v2. The lowest few of each spin were then relaxed in PBE0-D3(BJ), which also gave the harmonic vibrations. That used x2c-TZVPPall on C and H, and the energies' basis on other atoms.", "energies": "Single points on those structures, each with a search for lower electronic states, in x2c-TZVPPall (quadruple zeta from K on) with added diffuse functions, and with no counterpoise correction. Open shells are unrestricted, and so is a singlet where that lowers it. Each species has the spin that is lowest in ωB97M-V, which is the main method. ωB97M(2) is a double hybrid.", "CCSD(T)": "On restricted Hartree–Fock orbitals, in x2c-TZVPPall, plus MP2's change on going to x2c-QZVPPall with added diffuse functions. Hf to Hg instead have cc-pwCVTZ-PP and cc-pwCVQZ-PP, with core potentials. The valence is correlated, with any shells just under it, and the rest is frozen. It isn't extrapolated to a complete basis.", "thermal_terms": "An ideal gas at 1 bar, of rigid rotors with PBE0-D3(BJ)'s unscaled harmonic vibrations. The entropy of modes under about 100 cm⁻¹ is damped by Grimme's formula. Only one conformer counts, so entropies and free energies of floppy molecules are rough. All the methods share these terms, and the spin–orbit shift.", "charges_and_bond_orders": "Intrinsic charges and spin populations come from the DFT code's own form of intrinsic atomic orbitals, and bond orders are Wiberg–Mayer indices in similar orbitals.", "spin_orbit_coupling": "Its shift is that of self-consistent two-component PBE0, in a triple-zeta basis with spin–orbit core potentials on heavy atoms. A light degenerate radical has its first-order lowering instead, and a free F, Cl or Br atom has its hydride's shift plus that lowering (an atom's from the DFT code's built-in PBE atom)."}, "check_against_measurements": "This reaction counts as unchecked, as the check had too few cases like it. On 36 measured main-group bond enthalpies (nearly all to H, halogens or alkyls, and none of them to Ga or In), ωB97M-V is off by a mean of 10 kJ/mol (3.1%), and passes the marks that were set beforehand.", "check_of_the_search": "Of 139 random reactions that were searched again, with 2.5 times the effort and other random starts, 0 of 263 species and 2 of 32 saddles came out over 4 kJ/mol lower. The largest fall in a barrier was 41 kJ/mol (13%). The reaction enthalpies moved by a mean of 0.1 kJ/mol (0.04%). That leaves out 1 whose repeat hadn't ended.", "products_less_reactants": {"enthalpy_at_298_K_kJ_per_mol": {"ωB97M-V": 160.0, "PBE0-D3(BJ)": 155.9, "r²SCAN-D4": 144.5, "ωB97M(2)": 172.0, "CCSD(T)": 170.5}, "agreement": "The 5 values agree on its sign. They span 27 kJ/mol, or 17% of ωB97M-V's.", "its_parts_kJ_per_mol": {"ωB97M-V electronic energy": 181.3, "spin–orbit shift": -9.0, "PBE0-D3(BJ) zero-point energy": -17.2, "heating to 298 K": 4.9}, "PBE0-D3(BJ)_entropy_at_298_K_J_per_mol_K": 168, "ωB97M-V_Gibbs_energy_at_1_bar_kJ_per_mol": {"298 K": 110, "500 K": 77, "700 K": 44}, "D3(BJ)_dispersion's_part_of_PBE0's_value_kJ_per_mol": 11.4}, "the_broken_bond_in_PBE0-D3(BJ)": {"ligand": "NMe2", "distances_Å": {"Bi–N": 2.143}, "bond_order": 0.86, "relaxed_force_constant_N_per_m": 212, "ligand's_intrinsic_charge_e": -0.33, "ligand's_Bader_charge_e": -0.46, "electronic_energy_to_part_the_unrelaxed_fragments_kJ_per_mol": 179, "their_relaxation_afterwards_kJ_per_mol": {"the rest": 0, "the ligand": -2}}, "ceilings_on_the_rate": {"method": "A rough ceiling, as no path was searched: the equilibrium constant, times the rate at which the two products would rejoin if every collision of hard spheres 5 Å across did so, and at most kT/h. A barrier to rejoining, a change of spin or the need to line up makes the real rate lower, perhaps by powers of ten. It's the forward rate alone, in the high-pressure limit, so a small molecule at a reactor's pressure can be far slower, and a surface far faster. The rates aren't checked against measurements, and an error of 10 kJ/mol changes one 8-fold at 300 °C. The methods share their entropies, whose error can be tenfold too, and isn't in the spread.", "200 °C": {"log10_of_the_rate_per_s": {"ωB97M-V": 0.9, "PBE0-D3(BJ)": 1.3, "r²SCAN-D4": 2.6, "ωB97M(2)": -0.5, "CCSD(T)": -0.3}, "spread_across_methods_in_powers_of_ten": 3.0, "in_ωB97M-V": {"set_by": "the products' parting", "ΔH_kJ_per_mol": 159, "log10_of_the_prefactor_of_exp(−ΔH/RT)_per_s": 18.4}}, "300 °C": {"log10_of_the_rate_per_s": {"ωB97M-V": 3.9, "PBE0-D3(BJ)": 4.2, "r²SCAN-D4": 5.3, "ωB97M(2)": 2.8, "CCSD(T)": 2.9}, "spread_across_methods_in_powers_of_ten": 2.5, "in_ωB97M-V": {"set_by": "the products' parting", "ΔH_kJ_per_mol": 158, "log10_of_the_prefactor_of_exp(−ΔH/RT)_per_s": 18.3}}, "400 °C": {"log10_of_the_rate_per_s": {"ωB97M-V": 5.9, "PBE0-D3(BJ)": 6.3, "r²SCAN-D4": 7.1, "ωB97M(2)": 5.0, "CCSD(T)": 5.1}, "spread_across_methods_in_powers_of_ten": 2.1, "in_ωB97M-V": {"set_by": "the products' parting", "ΔH_kJ_per_mol": 157, "log10_of_the_prefactor_of_exp(−ΔH/RT)_per_s": 18.1}}}, "species": [{"species": "BiH2(NMe2)", "name": "(dimethylamido)dihydridobismuth", "formula": "C2H8BiN", "spin": "singlet", "starts_relaxed": {"by the learned potential": 24, "by DFT, until clearly higher": 2}, "in_PBE0-D3(BJ)": {"bonds_to_the_centre": [{"ligand": "H", "count": 1, "distances_Å": {"Bi–H": 1.809}, "bond_order": 0.93, "relaxed_force_constant_N_per_m": 178, "ligand's_intrinsic_charge_e": -0.14}, {"ligand": "H", "count": 1, "distances_Å": {"Bi–H": 1.789}, "bond_order": 0.97, "relaxed_force_constant_N_per_m": 196, "ligand's_intrinsic_charge_e": -0.11}, {"ligand": "NMe2", "count": 1, "distances_Å": {"Bi–N": 2.143}, "bond_order": 0.86, "relaxed_force_constant_N_per_m": 212, "ligand's_intrinsic_charge_e": -0.33}], "angles_degrees": {"H–Bi–H": [90], "H–Bi–N": [92, 96]}, "centre's_charge_e": {"intrinsic": 0.58, "Bader": 1.06}, "dipole_moment_D": 0.9, "highest_filled_level_eV": -6.15, "orbital_gap_eV": 5.36, "zero_point_energy_kJ_per_mol": 246.4, "entropy_at_298_K_J_per_mol_K": 354, "strongest_harmonic_infrared_bands_[cm⁻¹,km/mol]": [[972, 61], [1745, 260], [1822, 232], [2942, 182], [3023, 108]], "atoms_Å": "Bi 0.000 0.000 0.000; H -1.733 0.188 0.484; H -0.360 -1.646 -0.601; C -1.395 0.400 -2.690; N -0.235 0.847 -1.955; C -0.145 2.290 -1.944; H -2.349 0.747 -2.259; H -1.343 0.778 -3.719; H -1.422 -0.689 -2.735; H -0.038 2.659 -2.971; H -1.030 2.789 -1.512; H 0.735 2.620 -1.387"}}, {"species": "BiH2", "name": "bismuth dihydride", "formula": "H2Bi", "spin": "doublet", "⟨S²⟩_in_ωB97M-V": 0.753, "starts_relaxed": {"by the learned potential": 8, "by DFT, until clearly higher": 3}, "in_PBE0-D3(BJ)": {"bonds_to_the_centre": [{"ligand": "H", "count": 2, "distances_Å": {"Bi–H": 1.788}, "bond_order": 0.99, "relaxed_force_constant_N_per_m": 197, "ligand's_intrinsic_charge_e": -0.09}], "angles_degrees": {"H–Bi–H": [90]}, "centre's_charge_e": {"intrinsic": 0.19, "Bader": 0.57}, "centre's_intrinsic_spin_population": 1.06, "dipole_moment_D": 0.89, "highest_filled_level_eV": -6.08, "orbital_gap_eV": 3.09, "zero_point_energy_kJ_per_mol": 26.5, "entropy_at_298_K_J_per_mol_K": 243, "strongest_harmonic_infrared_bands_[cm⁻¹,km/mol]": [[773, 23], [1827, 461]], "atoms_Å": "Bi 0.000 0.000 0.000; H -1.733 -0.134 -0.418; H 0.311 -1.560 -0.816"}}, {"species": "NMe2", "name": "dimethylaminyl radical", "formula": "C2H6N", "smiles": "C[N]C", "spin": "doublet", "⟨S²⟩_in_ωB97M-V": 0.754}], "run_times": ["search over shapes, conformers and spins, with the learned potential OrbMol-v2, 3 runs (3 to 12 atoms): 11 to 38 s each on 4 vCPUs (AMD EPYC).", "PBE0-D3(BJ) relaxations and vibrations, in the DFT code, 3 runs (3 to 12 atoms): 16 to 196 s each on 4 vCPUs (AMD EPYC).", "single points in four functionals, with PBE0's charges and bond orders, in the DFT code, 3 runs (3 to 12 atoms): 31 to 131 s each on 4 vCPUs (AMD EPYC).", "PBE0 single points without and with spin–orbit coupling, in the DFT code, 3 runs (3 to 12 atoms): 5 to 23 s each on 4 vCPUs (AMD EPYC).", "CCSD(T) in a triple-zeta basis, and MP2 in a quadruple-zeta one, in the DFT code (12 atoms): 44 s on 16 vCPUs (AMD EPYC).", "CCSD(T) in a triple-zeta basis, and MP2 in a quadruple-zeta one, in the DFT code (3 atoms): 8 s on 4 vCPUs (AMD EPYC).", "CCSD(T) in a triple-zeta basis, and MP2 in a quadruple-zeta one, in the DFT code (9 atoms): 28 s on 8 vCPUs (AMD EPYC).", "PBE0-D3(BJ) single points of the two unrelaxed fragments, in the DFT code (3 atoms): 6 s on 4 vCPUs (AMD EPYC)."]}